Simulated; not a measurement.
{"formula": "La2Ni3RhGa4", "space_group": "P-4m2", "property": "electric field gradients and quadrupole couplings", "method": {"name": "r²SCAN", "program": "our DFT code", "known_error": "In our tests on 74 crystals, 83 quadrupole couplings of various elements lay typically 10% from the measured ones, and within 25% four times in five, though small ones can be far off."}, "notes": ["The gradients are for atoms at rest. Vzz is the tensor's principal value of largest size. A coupling is the size of eQVzz/h, for the isotope's tabulated quadrupole moment Q (Stone, IAEA, INDC(NDS)-0833, 2021). A site's number counts its element's sites in the structure's order."], "caution": "Some of these results are doubtful; see the notes after them.", "values": {"sites": {"La": {"Vzz_1e21_V_per_m2": -2.01, "asymmetry": 0.3, "isotope": "139La", "quadrupole_coupling_size_MHz": 10.0, "highest_NQR_line_MHz": 2.13}, "Ni1": {"Vzz_1e21_V_per_m2": -0.43, "asymmetry": 0.0, "isotope": "61Ni", "quadrupole_coupling_size_MHz": 1.67, "highest_NQR_line_MHz": 0.837}, "Ni2": {"Vzz_1e21_V_per_m2": -1.61, "asymmetry": 0.12, "isotope": "61Ni", "quadrupole_coupling_size_MHz": 6.29, "highest_NQR_line_MHz": 3.15}, "Rh": {"Vzz_1e21_V_per_m2": 4.71, "asymmetry": 0.0}, "Ga1": {"Vzz_1e21_V_per_m2": -2.48, "asymmetry": 0.0, "Vzz_axis": "along c", "isotope": "69Ga", "quadrupole_coupling_size_MHz": 10.3, "highest_NQR_line_MHz": 5.13}, "Ga2": {"Vzz_1e21_V_per_m2": -2.56, "asymmetry": 0.0, "Vzz_axis": "along c", "isotope": "69Ga", "quadrupole_coupling_size_MHz": 10.6, "highest_NQR_line_MHz": 5.3}, "Ga3": {"Vzz_1e21_V_per_m2": -3.6, "asymmetry": 0.36, "Vzz_axis": "along c (towards a neighbouring Ni)", "isotope": "69Ga", "quadrupole_coupling_size_MHz": 14.9, "highest_NQR_line_MHz": 7.6}}}, "structure": {"cell": {"a": 4.206, "c": 9.955}, "sites": [["La", "2g", 0, 0.5, 0.2512], ["Ni", "1a", 0, 0, 0], ["Ni", "2g", 0, 0.5, 0.6268], ["Rh", "1b", 0.5, 0.5, 0], ["Ga", "1c", 0.5, 0.5, 0.5], ["Ga", "1d", 0, 0, 0.5], ["Ga", "2g", 0, 0.5, 0.8712]], "relaxed_in": "r²SCAN", "starting_structure": "a calculated one from the Alexandria database"}, "ground_state": {"method": "r²SCAN", "program": "our DFT code", "energy_above_hull_meV_per_atom": 13, "magnetic_order": "none"}, "notes_on_the_results": {"notes": ["By Löwdin's projections, Ga1's p orbital along the axis of Vzz holds 0.82 electrons, and the two across it 0.75 each on average; Ga2's p orbital along the axis of Vzz holds 0.83 electrons, and the two across it 0.75 each on average; Ga3's p orbital along the axis of Vzz holds 0.86 electrons, and the two across it 0.77 each on average. These counts move charge from anions to cations, so they compare only between sites with like neighbours, and to about 0.03 electron. In our tests an imbalance of under 0.2 electron followed the gradient poorly.", "The gradient at Ni1 and Ni2 is less sure than the known error says. In our repeats of gradients over 0.3 × 10²¹ V/m² that passed our other checks, our DFT code's and VASP's sizes differed by over a quarter at 17 of 48 sites of Ni and 12 of 44 of Ir, against 4% of all others.", "At La, Ni1, Ni2 and Rh, a coarser mesh of k-points may change the gradient by up to a quarter, or by 0.04 × 10²¹ V/m² where it is small."]}, "run_times": {"this_property": ["Our DFT code, r²SCAN single point with electric field gradients (10 atoms, 2,250 k-points): 38 s on 16 vCPUs (AMD EPYC).", "Our DFT code, r²SCAN single point with electric field gradients (10 atoms, 1,024 k-points): 86 s on 4 vCPUs (AMD EPYC).", "Our DFT code, r²SCAN single point (10 atoms, 486 k-points): 52 s on 4 vCPUs (AMD EPYC).", "Together these used 19 vCPU-minutes."]}}